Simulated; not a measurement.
{"formula": "Ba2Cd2As3", "space_group": "C2/m", "property": "infrared spectrum", "method": {"name": "r²SCAN+rVV10, from the harmonic vibrations at Γ and the Born charges, with the response to a field in r²SCAN", "program": "dft", "known_error": "In our tests of r²SCAN on 200 measured infrared and Raman lines of 41 crystals, half of the frequencies were within 1.6% and nine in ten within 7%, soft ones worst, but no intensity was compared with a measurement."}, "notes": ["By symmetry, the optical modes are 14Ag + 7Bg, seen in Raman spectra alone; and 6Au + 12Bu, seen in infrared spectra alone.", "Only a few kinds of bond are examined in naming a mode's motion, so it may also stretch others.", "The lines are at their harmonic, transverse frequencies. Stability away from Γ wasn't calculated. Intensities are areas, averaged over directions and for a mole of the formula as it's written. A relative one has the largest as 100, and is null where symmetry forbids the line. Brackets give the direction of the field that is absorbed. Only the main shares of the kinetic energy are given."], "caution": "Some of these results are doubtful; see the notes after them.", "values": {"infrared_active_lines": 18, "strongest_line_cm-1": 154, "its_intensity_km_per_mol": 368, "total_intensity_km_per_mol": 1628, "highest_polar_longitudinal_frequency_cm-1": 192, "lines": [{"frequency_cm-1": 50, "symmetry": "Ag", "relative_intensity": null, "raman_active": true, "kinetic_energy": "Cd 68%, As 17%, Ba 15%"}, {"frequency_cm-1": 50, "symmetry": "Bg", "relative_intensity": null, "raman_active": true, "kinetic_energy": "Cd 61%, As 24%"}, {"frequency_cm-1": 54, "symmetry": "Bu (⊥ b)", "relative_intensity": 1, "raman_active": false, "kinetic_energy": "Ba 54%, Cd 38%"}, {"frequency_cm-1": 57, "symmetry": "Bg", "relative_intensity": null, "raman_active": true, "kinetic_energy": "Ba 39%, As 33%, Cd 29%"}, {"frequency_cm-1": 64, "symmetry": "Ag", "relative_intensity": null, "raman_active": true, "kinetic_energy": "Ba 42%, Cd 41%, As 17%"}, {"frequency_cm-1": 66, "symmetry": "Au (∥ b)", "relative_intensity": 0, "raman_active": false, "kinetic_energy": "Ba 44%, Cd 30%, As 27%"}, {"frequency_cm-1": 68, "symmetry": "Au (∥ b)", "relative_intensity": 0, "raman_active": false, "kinetic_energy": "Ba 46%, Cd 33%, As 21%"}, {"frequency_cm-1": 72, "symmetry": "Bg", "relative_intensity": null, "raman_active": true, "kinetic_energy": "As 65%, Cd 29%"}, {"frequency_cm-1": 73, "symmetry": "Ag", "relative_intensity": null, "raman_active": true, "kinetic_energy": "Ba 41%, Cd 39%, As 20%"}, {"frequency_cm-1": 78, "symmetry": "Ag", "relative_intensity": null, "raman_active": true, "kinetic_energy": "Ba 81%"}, {"frequency_cm-1": 78, "symmetry": "Bu (⊥ b)", "relative_intensity": 3, "raman_active": false, "kinetic_energy": "Cd 60%, Ba 30%"}, {"frequency_cm-1": 80, "symmetry": "Bu (⊥ b)", "relative_intensity": 0, "raman_active": false, "kinetic_energy": "Cd 49%, Ba 27%, As 24%"}, {"frequency_cm-1": 80, "symmetry": "Bg", "relative_intensity": null, "raman_active": true, "kinetic_energy": "Ba 74%"}, {"frequency_cm-1": 81, "symmetry": "Au (∥ b)", "relative_intensity": 0, "raman_active": false, "kinetic_energy": "Cd 48%, Ba 31%, As 22%"}, {"frequency_cm-1": 86, "symmetry": "Ag", "relative_intensity": null, "raman_active": true, "kinetic_energy": "Cd 77%, As 16%"}, {"frequency_cm-1": 90, "symmetry": "Bg", "relative_intensity": null, "raman_active": true, "kinetic_energy": "Ba 62%, As 23%, Cd 15%"}, {"frequency_cm-1": 91, "symmetry": "Bu (⊥ b)", "relative_intensity": 4, "raman_active": false, "kinetic_energy": "Ba 45%, Cd 44%"}, {"frequency_cm-1": 99, "symmetry": "Ag", "relative_intensity": null, "raman_active": true, "kinetic_energy": "Cd 42%, Ba 41%, As 18%"}, {"frequency_cm-1": 100, "symmetry": "Bu (⊥ b)", "relative_intensity": 43, "raman_active": false, "kinetic_energy": "Ba 55%, As 28%, Cd 17%"}, {"frequency_cm-1": 105, "symmetry": "Ag", "relative_intensity": null, "raman_active": true, "kinetic_energy": "Ba 70%, As 17%"}, {"frequency_cm-1": 107, "symmetry": "Au (∥ b)", "relative_intensity": 24, "raman_active": false, "kinetic_energy": "As 58%, Ba 38%"}, {"frequency_cm-1": 109, "symmetry": "Bu (⊥ b)", "relative_intensity": 1, "raman_active": false, "kinetic_energy": "As 57%, Ba 27%, Cd 16%"}, {"frequency_cm-1": 113, "symmetry": "Ag", "relative_intensity": null, "raman_active": true, "kinetic_energy": "Ba 75%, Cd 18%"}, {"frequency_cm-1": 119, "symmetry": "Bu (⊥ b)", "relative_intensity": 39, "raman_active": false, "kinetic_energy": "Ba 54%, As 35%"}, {"frequency_cm-1": 126, "symmetry": "Bu (⊥ b)", "relative_intensity": 97, "raman_active": false, "kinetic_energy": "As 70%, Ba 17%"}, {"frequency_cm-1": 134, "symmetry": "Bu (⊥ b)", "relative_intensity": 29, "raman_active": false, "kinetic_energy": "As 69%, Cd 27%"}, {"frequency_cm-1": 139, "symmetry": "Ag", "relative_intensity": null, "raman_active": true, "kinetic_energy": "As 81%, Cd 17%"}, {"frequency_cm-1": 147, "symmetry": "Ag", "relative_intensity": null, "raman_active": true, "kinetic_energy": "As 76%"}, {"frequency_cm-1": 152, "symmetry": "Bu (⊥ b)", "relative_intensity": 26, "raman_active": false, "kinetic_energy": "As 70%, Cd 29%"}, {"frequency_cm-1": 154, "symmetry": "Au (∥ b)", "relative_intensity": 100, "raman_active": false, "kinetic_energy": "As 69%, Cd 29%"}, {"frequency_cm-1": 157, "symmetry": "Bg", "relative_intensity": null, "raman_active": true, "kinetic_energy": "As 72%, Cd 26%"}, {"frequency_cm-1": 159, "symmetry": "Ag", "relative_intensity": null, "raman_active": true, "kinetic_energy": "As 75%, Cd 21%"}, {"frequency_cm-1": 171, "symmetry": "Bu (⊥ b)", "relative_intensity": 30, "raman_active": false, "kinetic_energy": "As 86%"}, {"frequency_cm-1": 172, "symmetry": "Bg", "relative_intensity": null, "raman_active": true, "kinetic_energy": "As 70%, Cd 27%"}, {"frequency_cm-1": 173, "symmetry": "Au (∥ b)", "relative_intensity": 19, "raman_active": false, "kinetic_energy": "As 72%, Cd 25%"}, {"frequency_cm-1": 174, "symmetry": "Ag", "relative_intensity": null, "raman_active": true, "kinetic_energy": "As 76%, Cd 21%"}, {"frequency_cm-1": 179, "symmetry": "Ag", "relative_intensity": null, "raman_active": true, "kinetic_energy": "As 75%, Cd 22%"}, {"frequency_cm-1": 181, "symmetry": "Bu (⊥ b)", "relative_intensity": 24, "raman_active": false, "kinetic_energy": "As 71%, Cd 24%"}, {"frequency_cm-1": 234, "symmetry": "Ag", "relative_intensity": null, "raman_active": true, "kinetic_energy": "As 99%", "motion": "stretches As–As"}]}, "structure": {"cell": {"a": 17.216, "b": 4.56, "c": 12.747, "beta": 126.73}, "sites": [["Ba", "4i", 0.1077, 0, 0.4521], ["Ba", "4i", 0.2314, 0, 0.8318], ["Cd", "4i", 0.0893, 0, 0.1512], ["Cd", "4i", 0.4584, 0, 0.1855], ["As", "4i", 0.1156, 0, 0.9607], ["As", "4i", 0.3482, 0, 0.7005], ["As", "4i", 0.4278, 0, 0.383]], "relaxed_in": "r²SCAN+rVV10", "starting_structure": "a measured one from the Crystallography Open Database"}, "ground_state": {"method": "r²SCAN+rVV10", "program": "dft", "energy_above_hull_meV_per_atom": 0, "magnetic_order": "none"}, "notes_on_the_results": {"notes": ["The second strongest line, at 126 cm⁻¹, is 97% as strong as the strongest, so a small error could make them change places.", "The Born charges, as means over directions and each element's atoms, are 2.61 for Ba, 1.95 for Cd and −3.05 for As. A line's dipole needn't follow from the mean Born charges, since their principal values run from 2.15 to 3.52 for Ba, from 1.36 to 2.30 for Cd and from −3.74 to −2.17 for As.", "The remaining notes are on the crystal's structure and ground state.", "In r²SCAN+rVV10, a gap as narrow as this crystal's is often half the real one, or less."]}, "run_times": {"this_property": ["r²SCAN+rVV10 finite-difference Γ-point phonons with their ground state (14 atoms, 108 k-points): 9.2 min on 16 vCPUs (Intel Xeon).", "r²SCAN DFPT permittivity and Born charges with their ground state (14 atoms, 108 k-points, further k-points of its own for the field's response): 3.6 min on 16 vCPUs (Intel Xeon).", "Together these used 3.4 vCPU-hours."]}}